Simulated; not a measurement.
{"material": "amorphous Si₅₀Mg₄₀Li₁₀ oxide", "nominal_atomic_percent": {"Li": 4.08, "Mg": 16.33, "O": 59.18, "Si": 20.41}, "how_its_cells_were_made": "The learned potential PET-MAD-S 1.6 cooled 6 melts of about 98 atoms (starting temperature 3900 to 4200 K) at 110 to 120 K/ps, with its pressure corrected to DFT's, to 45% of their starting temperature, and then to 300 K in a few ps. VASP, in r²SCAN+rVV10 without spin, then relaxed each glass's atoms and volume at 0 K. Springs kept the hot anions from pairing. So fast a quench leaves more disorder than a real glass has, and the composition may really crystallise or unmix.", "cell": "Number 4 of 6. One cell's values scatter about the glass's.", "atoms_in_the_cell": {"Li": 4, "Mg": 16, "O": 58, "Si": 20}, "structure": {"method": "A learned potential's quench, last relaxed in r²SCAN+rVV10 by our DFT code.", "cubic_cell_side_angstrom": 10.696, "positions_angstrom": {"Li": [[8.72, 6.63, 9.54], [10.14, 1.24, 5.23], [4.24, 1.8, 2.07], [10.06, 9.72, 6.97]], "Mg": [[10.25, 6.53, 4.2], [0.76, 4.11, 6.1], [2.61, 6.51, 4.85], [4.12, 2.25, 6.83], [3.91, 1.05, 10.22], [10.14, 2.33, 0.75], [10.31, 4.22, 9.23], [7.27, 1.47, 0.37], [5.16, 8.1, 7.08], [7.94, 7.33, 2.64], [2.54, 5.9, 1.97], [0.69, 7.45, 10.19], [9.04, 0.93, 8.79], [7.79, 4.1, 10.05], [9.4, 10.65, 2.5], [3.17, 9.21, 0.86]], "O": [[4.91, 5.26, 7.46], [8.56, 9.01, 1.86], [1.64, 4.93, 3.59], [2.07, 1.19, 9.28], [0.24, 2.93, 4.65], [1.61, 9.29, 10.3], [4.51, 1.14, 8.31], [4.92, 5.23, 10.24], [7.0, 1.23, 9.05], [3.72, 6.79, 3.3], [6.2, 6.82, 2.17], [4.76, 9.89, 10.54], [2.61, 9.74, 8.02], [6.22, 0.82, 6.45], [6.9, 4.18, 6.21], [10.66, 3.79, 2.03], [8.52, 1.73, 2.07], [7.65, 0.59, 4.19], [0.88, 6.12, 0.96], [6.69, 6.88, 6.63], [7.16, 9.22, 5.81], [3.03, 0.49, 1.2], [8.63, 10.67, 10.57], [0.95, 7.95, 7.17], [1.71, 9.93, 5.63], [0.01, 10.55, 8.46], [9.11, 2.66, 9.8], [4.65, 3.03, 5.25], [7.1, 8.48, 10.37], [9.12, 7.85, 7.05], [7.48, 5.29, 8.56], [10.54, 6.13, 8.65], [2.46, 5.17, 6.35], [10.28, 10.18, 4.21], [3.33, 7.22, 0.52], [8.44, 7.3, 4.55], [0.61, 3.09, 7.76], [2.87, 6.05, 8.87], [3.45, 7.94, 6.22], [8.83, 0.47, 6.62], [9.44, 6.07, 2.54], [1.12, 3.42, 10.25], [5.63, 5.33, 4.32], [6.02, 1.19, 2.08], [1.93, 10.05, 3.03], [6.56, 3.47, 0.59], [3.1, 3.44, 8.2], [4.95, 7.6, 9.13], [2.01, 2.23, 2.86], [9.6, 8.12, 10.26], [10.45, 5.79, 6.01], [0.29, 0.76, 1.53], [5.97, 9.6, 8.21], [4.48, 4.73, 2.0], [9.3, 5.1, 0.09], [6.93, 3.09, 3.82], [4.08, 2.77, 0.34], [1.05, 7.81, 4.24]], "Si": [[6.55, 5.33, 7.28], [1.0, 9.44, 4.23], [5.73, 8.94, 9.73], [5.09, 6.01, 2.94], [5.97, 0.57, 8.05], [10.23, 5.32, 1.39], [8.56, 9.11, 0.23], [10.46, 6.84, 7.22], [4.01, 6.52, 9.96], [1.45, 10.33, 9.07], [5.96, 3.85, 4.88], [7.19, 1.7, 3.02], [3.32, 5.02, 7.68], [5.04, 3.99, 0.62], [1.7, 2.76, 8.93], [0.99, 3.46, 3.32], [7.91, 7.79, 5.94], [1.76, 0.75, 2.13], [7.54, 0.14, 5.74], [2.24, 8.86, 6.74]]}}, "density": {"method": "The volume that VASP's r²SCAN+rVV10 gave after the learned potential's quench.", "known_error": "It was 4% from the measured density (root mean square) in 45 oxide glasses and dense films.", "g_per_cm3": 2.59}, "thermal_conductivity": {"method": "Calculated by the harmonic theory of Allen and Feldman, in r²SCAN+rVV10 without spin, by our plane-wave PAW DFT code. That relaxed the cell's atoms again at its volume, to 0.003 eV/Å, and found its force constants by perturbation theory, at 500 eV and Γ. They were interpolated to 4×4×4 wavevectors, with the long-ranged forces of the Born charges. A mode's diffusivity sums its couplings to the others by the heat flux, and we gave that sum's delta function a Gaussian's standard deviation of 1.4 meV, which is four spacings of the lower half of the modes. The modes have Bose–Einstein statistics, and the structure is frozen at every temperature. Anharmonicity, the long free paths of sound waves, any electrons' heat and a film's interfaces are left out.", "known_error": "It usually reads low, and it failed its check on films. For about 55 bulk oxide glasses at room temperature, it gave a median 0.8 of the measured value, and 0.65 to 1.1 for eight in ten. About a quarter of those were measured as diffusivities, which we multiplied by our own heat capacities. For 19 oxide and nitride films the median was 0.8 too, but that range was 0.5 to 1.6, and it predicted the changes between one laboratory's films no better than assuming none. In–Zn and In–Ga–Zn oxides read 0.45 to 0.75, and no oxide of Hf or Zr could be checked. Other temperatures are nearly unchecked, and the cold values can be much lower still, as Si₃N₄'s was at 100 K.", "cautions": ["Some of these results are doubtful; see the notes after them."], "at_300_k_w_per_m_k": 1.08, "along_x_y_and_z_at_300_k_w_per_m_k": [0.985, 1.14, 1.11], "by_temperature_w_per_m_k": {"100 K": 0.512, "150 K": 0.737, "200 K": 0.893, "250 K": 1.0, "300 K": 1.08, "400 K": 1.18, "500 K": 1.24, "600 K": 1.28}, "notes_on_the_results": {"cautions": ["In this cell, some interpolated modes away from Γ are imaginary, and are left out."]}}, "dielectric_response": {"method": "Perturbation theory in r²SCAN+rVV10 by our DFT code, on a shifted 2×2×2 mesh, with the ions' part from the harmonic modes at Γ. One soft mode can dominate that part in a cell.", "known_error": "These weren't themselves checked against measurements. In 356 oxide cells both constants were a median 2% above those of a method in VASP, whose static constant erred by about 25% against measured oxides. That one was 1.6 to 1.8 times too high for five of nine films with much La or Zr, and only 0.4 to 0.6 of the four highest measured constants, those of Nb₂O₅, SrTa₂O₆, LaLuO₃ and a bismuth borate.", "electronic_dielectric_constant": 2.45, "static_dielectric_constant": 7.77, "mean_born_charges_e": {"Li": 1.06, "Mg": 2.01, "O": -1.68, "Si": 3.04}}, "run_times": ["r²SCAN+rVV10 relaxation, perturbation theory with a field and Allen–Feldman sums in our DFT code (98 atoms): 468 s on 16 vCPUs (AMD EPYC)."]}